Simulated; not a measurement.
{"formula": "Fe5IrAl6", "space_group": "Cmmm", "property": "Bader charges", "method": {"name": "r²SCAN, with Bader's analysis of the density", "program": "our DFT code", "known_error": "In our tests on over 100 crystals, our DFT code's and VASP's mean charges of an element differed by 0.01 e in the median, and by about 0.3 e at most, in perchlorates, where our DFT code's match a calculation with all the electrons."}, "notes": ["Sites are numbered by element in the order of the structure's list, and are given only where an element's atoms differ by 0.05 e or more.", "A Bader charge is not an oxidation state: in a salt it's usually smaller, and in an alloy it also counts how the atoms share the space.", "Our own script averages the atoms' charges, and gives any maximum of the density on a bond between two like atoms of a non-metal or metalloid to those atoms.", "Electrons between the atoms, as in an electride, count as an atom's unless the density has a maximum there.", "The values leave out spin–orbit coupling.", "The remaining notes are on the crystal's structure and ground state.", "r²SCAN puts the magnetic metals Cr, Fe and Co too low in energy beside many of their compounds, so one that has been made can seem unstable, most of all where that element is among its competing phases.", "r²SCAN can give a metal moments that are too large, or that the real one lacks, and can choose the wrong order."], "values": {"mean_charges_e": {"Fe": -1.31, "Ir": -3.6, "Al": 1.69}, "charges_of_unlike_sites_e": {"Fe1": -1.15, "Fe2": -1.59, "Fe3": -1.11, "Al1": 1.79, "Al2": 1.64}, "mean_basin_volumes_Å3": {"Fe": 17.2, "Ir": 27.6, "Al": 6.6}}, "structure": {"cell": {"a": 3.935, "b": 11.798, "c": 6.581}, "sites": [["Fe", "2a", 0, 0, 0], ["Fe", "4i", 0, 0.3347, 0], ["Fe", "4j", 0, 0.3323, 0.5], ["Ir", "2d", 0, 0, 0.5], ["Al", "4l", 0, 0.5, 0.2501], ["Al", "8n", 0, 0.1686, 0.2488]], "relaxed_in": "r²SCAN", "starting_structure": "a calculated one from the Alexandria database"}, "ground_state": {"method": "r²SCAN", "program": "our DFT code", "energy_above_hull_meV_per_atom": 48, "magnetic_order": "antiferromagnetic"}, "run_times": {"this_property": ["Our DFT code, r²SCAN single point with Bader charges (24 atoms, 270 k-points, spin-polarised): 64 s on 16 vCPUs (AMD EPYC)."]}}